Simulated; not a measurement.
{"material": "amorphous Zr₀.₈Ho₀.₂O₁.₉ on 4H-SiC", "family": "amorphous insulators on GaN and silicon carbide", "design": {"channel": "4H-SiC", "host": "Zr", "guest": "Ho", "share": 0.2, "nitrogen": 0}, "what": "one periodic stack of amorphous Zr₀.₈Ho₀.₂O₁.₉ and 4H-SiC(0001), with two interfaces", "formula": "Ho6Zr24C120H24O69Si120", "method": "Quenched from the melt with the learned potential PET-MAD, and partly relaxed in r²SCAN (our DFT code) with the channel's inner planes held. The barriers use this stack's line-up, HSE06 edges for the channel, and dielectric-dependent PBE0 edges for the vibrating glass. The channel is two mirrored halves, whose backs are capped with hydrogen and face each other across a gap.", "check_against_measurements": {"summary": "Barriers for holes were compared with 18 photoemission values from three groups, mostly of simple oxides on GaN. A change of insulator within one group's values was 0.63 eV off, against 1.03 eV for predicting no change, but among the metal oxides alone it was hardly better than predicting no change. Barriers for electrons failed the same check (1.6 eV off, no better than no change), and oxynitrides, the interface's own dipole and the other properties are unchecked.", "properties": {"barrier for holes": {"bar": "missed, with an error in a change of 0.63 eV, where 0.5 was allowed and predicting no change gives 1.03", "least_change_taken_as_resolved": "0.65 eV"}}, "failed": {"barrier for electrons": "an error in a change of 1.63 eV, against a bar of 0.50 and 1.60 for predicting no change"}}, "known_limit": "Against 12 measured cases on GaN and SiC, ten of this method's conduction edges were within about 0.8 eV, as often high as low. MgO's was about 3 eV too low, and that of an oxide of Al and Ti 1.5 eV too high. So a change in the barrier for electrons between insulators was no better than predicting none. Where our DFT code holds a lanthanide's 4f shell in the core, it uses pslibrary's PAW files with an added f projector. That projector was set by agreement with VASP, so a repeat in VASP isn't wholly independent.", "caveats": ["The learned potential treated Ho as Y. DFT has Ho with its 4f shell in the core, so the edges leave out any 4f levels.", "By our own rule, a cell is partly crystallised if its cations' strongest Bragg peak is over half a perfect crystal's. Glassy ones have 0.15 to 0.4 of it, and some lie between.", "The hybrid's gaps of these glasses can miss those of real films by about 2 eV either way. Silica's is 9.9 eV against a measured 8.9 (Afanas'ev and Stesmans, 2000), and MgO's barriers on GaN are 2.3 eV for holes and 0.1 for electrons, against a measured 1.2 and 2.8 (Supardan and colleagues, 2019)."], "quench_ps": 13.8, "partly_crystallised": false, "strongest_bragg_peak_of_the_cations": 0.307, "barriers_ev": {"electrons": 0.282, "holes": 2.262}, "r2scan_gap_at_one_k_point_ev": 2.556, "largest_force_left_ev_angstrom": 0.087, "structure_from_learned_potential": {"lattice_angstrom": [[9.228, 5.328, 0.0], [-9.228, 5.328, 0.0], [0.0, 0.0, 42.654]], "sites_fractional": [["Si", 0.9968, 0.5006, 0.6431], ["Si", 0.1685, 0.8352, 0.6447], ["Si", 0.002, 0.0027, 0.6402], ["Si", 0.1734, 0.3445, 0.6409], ["Si", 0.3357, 0.6712, 0.6462], ["Si", 0.3346, 0.1711, 0.6432], ["Si", 0.498, 0.5043, 0.6423], ["Si", 0.6695, 0.8414, 0.6436], ["Si", 0.5067, 0.0063, 0.6437], ["Si", 0.6654, 0.3433, 0.6425], ["Si", 0.84, 0.6742, 0.6399], ["Si", 0.8432, 0.1726, 0.6406], ["C", 0.168, 0.6687, 0.63], ["C", 0.3361, 0.0029, 0.6295], ["C", 0.169, 0.1724, 0.6278], ["C", 0.3373, 0.5095, 0.6274], ["C", 0.5006, 0.8369, 0.6291], ["C", 0.4978, 0.3374, 0.6272], ["C", 0.6683, 0.6715, 0.6286], ["C", 0.8353, 0.0022, 0.6265], ["C", 0.6722, 0.1749, 0.629], ["C", 0.8337, 0.5041, 0.627], ["C", 0.0068, 0.8387, 0.6268], ["C", 0.0051, 0.34, 0.6268], ["Si", 0.1673, 0.6672, 0.5846], ["Si", 0.3337, 0.0, 0.5843], ["Si", 0.1673, 0.1678, 0.5834], ["Si", 0.3341, 0.5023, 0.5834], ["Si", 0.4994, 0.8335, 0.5843], ["Si", 0.4993, 0.3339, 0.5834], ["Si", 0.6664, 0.6675, 0.5838], ["Si", 0.8331, 0.9998, 0.5829], ["Si", 0.6673, 0.1681, 0.5839], ["Si", 0.8332, 0.5002, 0.5832], ["Si", 0.0017, 0.8341, 0.583], ["Si", 0.0009, 0.3347, 0.583], ["C", 0.1667, 0.5, 0.5688], ["C", 0.3333, 0.8333, 0.5688], ["C", 0.1667, 1.0, 0.5688], ["C", 0.3333, 0.3333, 0.5688], ["C", 0.5, 0.6667, 0.5688], ["C", 0.5, 0.1667, 0.5688], ["C", 0.6667, 0.5, 0.5688], ["C", 0.8333, 0.8333, 0.5688], ["C", 0.6667, 1.0, 0.5688], ["C", 0.8333, 0.3333, 0.5688], ["C", 0.0, 0.6667, 0.5688], ["C", 0.0, 0.1667, 0.5688], ["Si", 0.1667, 0.5, 0.5244], ["Si", 0.3333, 0.8333, 0.5244], ["Si", 0.1667, 1.0, 0.5244], ["Si", 0.3333, 0.3333, 0.5244], ["Si", 0.5, 0.6667, 0.5244], ["Si", 0.5, 0.1667, 0.5244], ["Si", 0.6667, 0.5, 0.5244], ["Si", 0.8333, 0.8333, 0.5244], ["Si", 0.6667, 1.0, 0.5244], ["Si", 0.8333, 0.3333, 0.5244], ["Si", 0.0, 0.6667, 0.5244], ["Si", 0.0, 0.1667, 0.5244], ["C", 0.1667, 0.6667, 0.5096], ["C", 0.3333, 0.0, 0.5096], ["C", 0.1667, 0.1667, 0.5096], ["C", 0.3333, 0.5, 0.5096], ["C", 0.5, 0.8333, 0.5096], ["C", 0.5, 0.3333, 0.5096], ["C", 0.6667, 0.6667, 0.5096], ["C", 0.8333, 0.0, 0.5096], ["C", 0.6667, 0.1667, 0.5096], ["C", 0.8333, 0.5, 0.5096], ["C", 0.0, 0.8333, 0.5096], ["C", 0.0, 0.3333, 0.5096], ["Si", 0.1667, 0.6667, 0.4654], ["Si", 0.3333, 0.0, 0.4654], ["Si", 0.1667, 0.1667, 0.4654], ["Si", 0.3333, 0.5, 0.4654], ["Si", 0.5, 0.8333, 0.4654], ["Si", 0.5, 0.3333, 0.4654], ["Si", 0.6667, 0.6667, 0.4654], ["Si", 0.8333, 0.0, 0.4654], ["Si", 0.6667, 0.1667, 0.4654], ["Si", 0.8333, 0.5, 0.4654], ["Si", 0.0, 0.8333, 0.4654], ["Si", 0.0, 0.3333, 0.4654], ["C", 1.0, 0.5, 0.4508], ["C", 0.1667, 0.8333, 0.4508], ["C", 0.0, 0.0, 0.4508], ["C", 0.1667, 0.3333, 0.4508], ["C", 0.3333, 0.6667, 0.4508], ["C", 0.3333, 0.1667, 0.4508], ["C", 0.5, 0.5, 0.4508], ["C", 0.6667, 0.8333, 0.4508], ["C", 0.5, 1.0, 0.4508], ["C", 0.6667, 0.3333, 0.4508], ["C", 0.8333, 0.6667, 0.4508], ["C", 0.8333, 0.1667, 0.4508], ["Si", 1.0, 0.5, 0.4064], ["Si", 0.1667, 0.8333, 0.4064], ["Si", 0.0, 0.0, 0.4064], ["Si", 0.1667, 0.3333, 0.4064], ["Si", 0.3333, 0.6667, 0.4064], ["Si", 0.3333, 0.1667, 0.4064], ["Si", 0.5, 0.5, 0.4064], ["Si", 0.6667, 0.8333, 0.4064], ["Si", 0.5, 1.0, 0.4064], ["Si", 0.6667, 0.3333, 0.4064], ["Si", 0.8333, 0.6667, 0.4064], ["Si", 0.8333, 0.1667, 0.4064], ["C", 0.1667, 0.6667, 0.3916], ["C", 0.3333, 0.0, 0.3916], ["C", 0.1667, 0.1667, 0.3916], ["C", 0.3333, 0.5, 0.3916], ["C", 0.5, 0.8333, 0.3916], ["C", 0.5, 0.3333, 0.3916], ["C", 0.6667, 0.6667, 0.3916], ["C", 0.8333, 0.0, 0.3916], ["C", 0.6667, 0.1667, 0.3916], ["C", 0.8333, 0.5, 0.3916], ["C", 0.0, 0.8333, 0.3916], ["C", 0.0, 0.3333, 0.3916], ["H", 0.1667, 0.6667, 0.3665], ["H", 0.3333, 0.0, 0.3665], ["H", 0.1667, 0.1667, 0.3665], ["H", 0.3333, 0.5, 0.3665], ["H", 0.5, 0.8333, 0.3665], ["H", 0.5, 0.3333, 0.3665], ["H", 0.6667, 0.6667, 0.3665], ["H", 0.8333, 0.0, 0.3665], ["H", 0.6667, 0.1667, 0.3665], ["H", 0.8333, 0.5, 0.3665], ["H", 0.0, 0.8333, 0.3665], ["H", 0.0, 0.3333, 0.3665], ["Si", 0.9972, 0.495, 0.0006], ["Si", 0.1667, 0.8325, 0.9986], ["Si", 0.9996, 0.9934, 0.0015], ["Si", 0.1633, 0.3282, 0.0005], ["Si", 0.3324, 0.6631, 0.9995], ["Si", 0.3332, 0.1657, 0.9997], ["Si", 0.5015, 0.4999, 0.9984], ["Si", 0.6651, 0.8329, 0.9992], ["Si", 0.4961, 0.9959, 0.0007], ["Si", 0.667, 0.3256, 0.9974], ["Si", 0.8317, 0.6611, 0.9978], ["Si", 0.8326, 0.1626, 0.0003], ["C", 0.166, 0.6647, 0.0135], ["C", 0.3313, 0.9984, 0.0148], ["C", 0.1662, 0.1641, 0.0148], ["C", 0.332, 0.496, 0.0139], ["C", 0.4974, 0.8297, 0.0145], ["C", 0.502, 0.3323, 0.0127], ["C", 0.6671, 0.6664, 0.0136], ["C", 0.8328, 0.9968, 0.0146], ["C", 0.6656, 0.1617, 0.0145], ["C", 0.8304, 0.4946, 0.014], ["C", 0.9989, 0.827, 0.0142], ["C", 0.9983, 0.3294, 0.0151], ["Si", 0.1667, 0.6668, 0.0586], ["Si", 0.3327, 0.9997, 0.059], ["Si", 0.1669, 0.1665, 0.0592], ["Si", 0.3333, 0.4994, 0.0587], ["Si", 0.4995, 0.8325, 0.0589], ["Si", 0.501, 0.3336, 0.0581], ["Si", 0.667, 0.6667, 0.0583], ["Si", 0.8328, 0.9992, 0.0591], ["Si", 0.6667, 0.1663, 0.0588], ["Si", 0.8323, 0.4989, 0.0584], ["Si", 0.9997, 0.8316, 0.0587], ["Si", 0.9995, 0.3326, 0.0593], ["C", 0.1667, 0.5, 0.0737], ["C", 0.3333, 0.8333, 0.0737], ["C", 0.1667, 1.0, 0.0737], ["C", 0.3333, 0.3333, 0.0737], ["C", 0.5, 0.6667, 0.0737], ["C", 0.5, 0.1667, 0.0737], ["C", 0.6667, 0.5, 0.0737], ["C", 0.8333, 0.8333, 0.0737], ["C", 0.6667, 1.0, 0.0737], ["C", 0.8333, 0.3333, 0.0737], ["C", 0.0, 0.6667, 0.0737], ["C", 0.0, 0.1667, 0.0737], ["Si", 0.1667, 0.5, 0.1181], ["Si", 0.3333, 0.8333, 0.1181], ["Si", 0.1667, 1.0, 0.1181], ["Si", 0.3333, 0.3333, 0.1181], ["Si", 0.5, 0.6667, 0.1181], ["Si", 0.5, 0.1667, 0.1181], ["Si", 0.6667, 0.5, 0.1181], ["Si", 0.8333, 0.8333, 0.1181], ["Si", 0.6667, 1.0, 0.1181], ["Si", 0.8333, 0.3333, 0.1181], ["Si", 0.0, 0.6667, 0.1181], ["Si", 0.0, 0.1667, 0.1181], ["C", 0.1667, 0.6667, 0.1328], ["C", 0.3333, 0.0, 0.1328], ["C", 0.1667, 0.1667, 0.1328], ["C", 0.3333, 0.5, 0.1328], ["C", 0.5, 0.8333, 0.1328], ["C", 0.5, 0.3333, 0.1328], ["C", 0.6667, 0.6667, 0.1328], ["C", 0.8333, 0.0, 0.1328], ["C", 0.6667, 0.1667, 0.1328], ["C", 0.8333, 0.5, 0.1328], ["C", 0.0, 0.8333, 0.1328], ["C", 0.0, 0.3333, 0.1328], ["Si", 0.1667, 0.6667, 0.1771], ["Si", 0.3333, 0.0, 0.1771], ["Si", 0.1667, 0.1667, 0.1771], ["Si", 0.3333, 0.5, 0.1771], ["Si", 0.5, 0.8333, 0.1771], ["Si", 0.5, 0.3333, 0.1771], ["Si", 0.6667, 0.6667, 0.1771], ["Si", 0.8333, 0.0, 0.1771], ["Si", 0.6667, 0.1667, 0.1771], ["Si", 0.8333, 0.5, 0.1771], ["Si", 0.0, 0.8333, 0.1771], ["Si", 0.0, 0.3333, 0.1771], ["C", 1.0, 0.5, 0.1917], ["C", 0.1667, 0.8333, 0.1917], ["C", 0.0, 0.0, 0.1917], ["C", 0.1667, 0.3333, 0.1917], ["C", 0.3333, 0.6667, 0.1917], ["C", 0.3333, 0.1667, 0.1917], ["C", 0.5, 0.5, 0.1917], ["C", 0.6667, 0.8333, 0.1917], ["C", 0.5, 1.0, 0.1917], ["C", 0.6667, 0.3333, 0.1917], ["C", 0.8333, 0.6667, 0.1917], ["C", 0.8333, 0.1667, 0.1917], ["Si", 1.0, 0.5, 0.2361], ["Si", 0.1667, 0.8333, 0.2361], ["Si", 0.0, 0.0, 0.2361], ["Si", 0.1667, 0.3333, 0.2361], ["Si", 0.3333, 0.6667, 0.2361], ["Si", 0.3333, 0.1667, 0.2361], ["Si", 0.5, 0.5, 0.2361], ["Si", 0.6667, 0.8333, 0.2361], ["Si", 0.5, 1.0, 0.2361], ["Si", 0.6667, 0.3333, 0.2361], ["Si", 0.8333, 0.6667, 0.2361], ["Si", 0.8333, 0.1667, 0.2361], ["C", 0.1667, 0.6667, 0.2509], ["C", 0.3333, 0.0, 0.2509], ["C", 0.1667, 0.1667, 0.2509], ["C", 0.3333, 0.5, 0.2509], ["C", 0.5, 0.8333, 0.2509], ["C", 0.5, 0.3333, 0.2509], ["C", 0.6667, 0.6667, 0.2509], ["C", 0.8333, 0.0, 0.2509], ["C", 0.6667, 0.1667, 0.2509], ["C", 0.8333, 0.5, 0.2509], ["C", 0.0, 0.8333, 0.2509], ["C", 0.0, 0.3333, 0.2509], ["H", 0.1667, 0.6667, 0.276], ["H", 0.3333, 0.0, 0.276], ["H", 0.1667, 0.1667, 0.276], ["H", 0.3333, 0.5, 0.276], ["H", 0.5, 0.8333, 0.276], ["H", 0.5, 0.3333, 0.276], ["H", 0.6667, 0.6667, 0.276], ["H", 0.8333, 0.0, 0.276], ["H", 0.6667, 0.1667, 0.276], ["H", 0.8333, 0.5, 0.276], ["H", 0.0, 0.8333, 0.276], ["H", 0.0, 0.3333, 0.276], ["Zr", 0.7265, 0.0686, 0.8011], ["Zr", 0.0838, 0.1861, 0.7079], ["O", 0.6343, 0.0278, 0.8508], ["O", 0.6139, 0.156, 0.7891], ["O", 0.4919, 0.511, 0.6813], ["Zr", 0.9815, 0.7816, 0.7955], ["O", 0.4972, 0.2734, 0.754], ["O", 0.8178, 0.049, 0.9063], ["O", 0.0559, 0.4358, 0.8548], ["O", 0.4131, 0.0659, 0.8414], ["Zr", 0.5254, 0.6717, 0.9309], ["Zr", 0.3856, 0.6977, 0.8033], ["O", 0.496, 0.5855, 0.8385], ["O", 0.9244, 0.0448, 0.8541], ["O", 0.805, 0.2788, 0.8345], ["Zr", 0.7153, 0.0365, 0.7111], ["O", 0.0195, 0.6184, 0.8159], ["Zr", 0.921, 0.3924, 0.7237], ["O", 0.0074, 0.0007, 0.6789], ["O", 0.89, 0.9073, 0.7857], ["O", 0.6573, 0.6798, 0.8944], ["O", 0.338, 0.6672, 0.6851], ["O", 0.8301, 0.6479, 0.9599], ["Zr", 0.0098, 0.8497, 0.7132], ["O", 0.5356, 0.866, 0.9027], ["Zr", 0.2704, 0.0101, 0.9296], ["O", 0.9445, 0.2017, 0.7997], ["O", 0.3709, 0.9943, 0.7359], ["O", 0.8017, 0.7718, 0.7282], ["O", 0.4655, 0.0726, 0.9047], ["O", 0.6765, 0.3088, 0.9592], ["Zr", 0.6055, 0.2318, 0.8575], ["O", 0.1786, 0.848, 0.9597], ["Zr", 0.8997, 0.225, 0.871], ["O", 0.1374, 0.515, 0.7332], ["Ho", 0.1007, 0.1505, 0.7825], ["O", 0.0952, 0.0381, 0.7366], ["O", 0.4179, 0.6856, 0.754], ["O", 0.0621, 0.7659, 0.7506], ["O", 0.3166, 0.8238, 0.7873], ["O", 0.1575, 0.8289, 0.6837], ["Zr", 0.6856, 0.3951, 0.7771], ["O", 0.8349, 0.1534, 0.961], ["O", 0.7871, 0.4904, 0.7332], ["O", 0.5505, 0.5591, 0.7413], ["O", 0.2251, 0.4854, 0.804], ["Ho", 0.7012, 0.8703, 0.8667], ["O", 0.653, 0.8399, 0.9605], ["Zr", 0.1117, 0.0293, 0.8557], ["O", 0.202, 0.2266, 0.8369], ["O", 0.6134, 0.8369, 0.809], ["O", 0.1368, 0.0714, 0.9043], ["O", 0.6919, 0.9581, 0.7551], ["Zr", 0.4038, 0.905, 0.8706], ["Ho", 0.2734, 0.4449, 0.8573], ["Zr", 0.0446, 0.6588, 0.8641], ["O", 0.1443, 0.3194, 0.9611], ["O", 0.3406, 0.5519, 0.9041], ["O", 0.6457, 0.3627, 0.6802], ["O", 0.2388, 0.3202, 0.7398], ["Zr", 0.3475, 0.5173, 0.7205], ["Ho", 0.8302, 0.4908, 0.9293], ["O", 0.4907, 0.9958, 0.9623], ["O", 0.3379, 0.1732, 0.6817], ["O", 0.1902, 0.3606, 0.6794], ["O", 0.5265, 0.0213, 0.6823], ["Zr", 0.4905, 0.1725, 0.7121], ["O", 0.9707, 0.4801, 0.6806], ["Ho", 0.3782, 0.0511, 0.7863], ["Ho", 0.2608, 0.7593, 0.7322], ["O", 0.7595, 0.6239, 0.7893], ["O", 0.6225, 0.381, 0.8238], ["Zr", 0.011, 0.4224, 0.8077], ["O", 0.3322, 0.652, 0.9602], ["O", 0.3268, 0.1608, 0.9611], ["O", 0.0639, 0.5811, 0.9066], ["O", 0.9349, 0.1964, 0.7334], ["Zr", 0.1635, 0.4983, 0.9317], ["Zr", 0.6861, 0.7602, 0.7672], ["O", 0.9743, 0.8089, 0.845], ["O", 0.0721, 0.3067, 0.9024], ["Zr", 0.6471, 0.0719, 0.9299], ["O", 0.8346, 0.5534, 0.8758], ["O", 0.8549, 0.6875, 0.6782], ["O", 0.5044, 0.5171, 0.96], ["O", 0.309, 0.7137, 0.8484], ["O", 0.6761, 0.8659, 0.6815], ["O", 0.8734, 0.3911, 0.7725], ["O", 0.7511, 0.2538, 0.8974], ["Zr", 0.0027, 0.1309, 0.9336], ["Zr", 0.6408, 0.5351, 0.8575], ["O", 0.1995, 0.869, 0.8825], ["O", 0.1595, 0.9963, 0.8044], ["O", 0.8728, 0.1712, 0.6784], ["O", 0.9993, 0.4857, 0.962], ["O", 0.5381, 0.3587, 0.8807], ["Zr", 0.6821, 0.5593, 0.7072], ["O", 0.6975, 0.2093, 0.7227], ["O", 0.0049, 0.9934, 0.9632]]}, "structure_after_r2scan": {"lattice_angstrom": [[9.228, 5.328, 0.0], [-9.228, 5.328, 0.0], [0.0, 0.0, 42.654]], "sites_fractional": [["Si", 0.995, 0.4994, 0.6435], ["Si", 0.1672, 0.8339, 0.6447], ["Si", 0.0002, 0.0018, 0.6403], ["Si", 0.1713, 0.3424, 0.6412], ["Si", 0.333, 0.6693, 0.6463], ["Si", 0.3331, 0.1698, 0.6432], ["Si", 0.4961, 0.5025, 0.6421], ["Si", 0.6678, 0.8404, 0.6437], ["Si", 0.5047, 0.005, 0.6437], ["Si", 0.6635, 0.3412, 0.6426], ["Si", 0.8387, 0.6728, 0.64], ["Si", 0.8403, 0.1716, 0.6409], ["C", 0.1661, 0.6674, 0.6301], ["C", 0.3347, 0.0018, 0.6296], ["C", 0.1676, 0.1712, 0.628], ["C", 0.3351, 0.5077, 0.6277], ["C", 0.4987, 0.8354, 0.6294], ["C", 0.4965, 0.3361, 0.6273], ["C", 0.6672, 0.6706, 0.6289], ["C", 0.8338, 0.0017, 0.6268], ["C", 0.6701, 0.1734, 0.629], ["C", 0.8324, 0.5028, 0.6273], ["C", 0.0051, 0.838, 0.627], ["C", 0.0033, 0.3388, 0.6272], ["Si", 0.1669, 0.6668, 0.5846], ["Si", 0.3334, 0.9998, 0.5843], ["Si", 0.1671, 0.1676, 0.5834], ["Si", 0.3337, 0.5019, 0.5835], ["Si", 0.499, 0.8331, 0.5844], ["Si", 0.499, 0.3336, 0.5834], ["Si", 0.6662, 0.6673, 0.5838], ["Si", 0.8329, 0.9997, 0.5831], ["Si", 0.6671, 0.168, 0.5839], ["Si", 0.833, 0.4999, 0.5833], ["Si", 0.0015, 0.834, 0.5831], ["Si", 0.0007, 0.3346, 0.5832], ["C", 0.1667, 0.5, 0.5688], ["C", 0.3333, 0.8333, 0.5688], ["C", 0.1667, 1.0, 0.5688], ["C", 0.3333, 0.3333, 0.5688], ["C", 0.5, 0.6667, 0.5688], ["C", 0.5, 0.1667, 0.5688], ["C", 0.6667, 0.5, 0.5688], ["C", 0.8333, 0.8333, 0.5688], ["C", 0.6667, 1.0, 0.5688], ["C", 0.8333, 0.3333, 0.5688], ["C", 0.0, 0.6667, 0.5688], ["C", 0.0, 0.1667, 0.5688], ["Si", 0.1667, 0.5, 0.5244], ["Si", 0.3333, 0.8333, 0.5244], ["Si", 0.1667, 1.0, 0.5244], ["Si", 0.3333, 0.3333, 0.5244], ["Si", 0.5, 0.6667, 0.5244], ["Si", 0.5, 0.1667, 0.5244], ["Si", 0.6667, 0.5, 0.5244], ["Si", 0.8333, 0.8333, 0.5244], ["Si", 0.6667, 1.0, 0.5244], ["Si", 0.8333, 0.3333, 0.5244], ["Si", 0.0, 0.6667, 0.5244], ["Si", 0.0, 0.1667, 0.5244], ["C", 0.1667, 0.6667, 0.5096], ["C", 0.3333, 0.0, 0.5096], ["C", 0.1667, 0.1667, 0.5096], ["C", 0.3333, 0.5, 0.5096], ["C", 0.5, 0.8333, 0.5096], ["C", 0.5, 0.3333, 0.5096], ["C", 0.6667, 0.6667, 0.5096], ["C", 0.8333, 0.0, 0.5096], ["C", 0.6667, 0.1667, 0.5096], ["C", 0.8333, 0.5, 0.5096], ["C", 0.0, 0.8333, 0.5096], ["C", 0.0, 0.3333, 0.5096], ["Si", 0.1667, 0.6667, 0.4654], ["Si", 0.3333, 0.0, 0.4654], ["Si", 0.1667, 0.1667, 0.4654], ["Si", 0.3333, 0.5, 0.4654], ["Si", 0.5, 0.8333, 0.4654], ["Si", 0.5, 0.3333, 0.4654], ["Si", 0.6667, 0.6667, 0.4654], ["Si", 0.8333, 0.0, 0.4654], ["Si", 0.6667, 0.1667, 0.4654], ["Si", 0.8333, 0.5, 0.4654], ["Si", 0.0, 0.8333, 0.4654], ["Si", 0.0, 0.3333, 0.4654], ["C", 1.0, 0.5, 0.4508], ["C", 0.1667, 0.8333, 0.4508], ["C", 0.0, 0.0, 0.4508], ["C", 0.1667, 0.3333, 0.4508], ["C", 0.3333, 0.6667, 0.4508], ["C", 0.3333, 0.1667, 0.4508], ["C", 0.5, 0.5, 0.4508], ["C", 0.6667, 0.8333, 0.4508], ["C", 0.5, 1.0, 0.4508], ["C", 0.6667, 0.3333, 0.4508], ["C", 0.8333, 0.6667, 0.4508], ["C", 0.8333, 0.1667, 0.4508], ["Si", 1.0, 0.5, 0.4064], ["Si", 0.1667, 0.8333, 0.4064], ["Si", 0.0, 0.0, 0.4064], ["Si", 0.1667, 0.3333, 0.4064], ["Si", 0.3333, 0.6667, 0.4064], ["Si", 0.3333, 0.1667, 0.4064], ["Si", 0.5, 0.5, 0.4064], ["Si", 0.6667, 0.8333, 0.4064], ["Si", 0.5, 1.0, 0.4064], ["Si", 0.6667, 0.3333, 0.4064], ["Si", 0.8333, 0.6667, 0.4064], ["Si", 0.8333, 0.1667, 0.4064], ["C", 0.1667, 0.6667, 0.3916], ["C", 0.3333, 0.0, 0.3916], ["C", 0.1667, 0.1667, 0.3916], ["C", 0.3333, 0.5, 0.3916], ["C", 0.5, 0.8333, 0.3916], ["C", 0.5, 0.3333, 0.3916], ["C", 0.6667, 0.6667, 0.3916], ["C", 0.8333, 0.0, 0.3916], ["C", 0.6667, 0.1667, 0.3916], ["C", 0.8333, 0.5, 0.3916], ["C", 0.0, 0.8333, 0.3916], ["C", 0.0, 0.3333, 0.3916], ["H", 0.1667, 0.6667, 0.3665], ["H", 0.3333, 0.0, 0.3665], ["H", 0.1667, 0.1667, 0.3665], ["H", 0.3333, 0.5, 0.3665], ["H", 0.5, 0.8333, 0.3665], ["H", 0.5, 0.3333, 0.3665], ["H", 0.6667, 0.6667, 0.3665], ["H", 0.8333, 0.0, 0.3665], ["H", 0.6667, 0.1667, 0.3665], ["H", 0.8333, 0.5, 0.3665], ["H", 0.0, 0.8333, 0.3665], ["H", 0.0, 0.3333, 0.3665], ["Si", 0.9971, 0.4944, 0.0009], ["Si", 0.1668, 0.8318, 0.999], ["Si", 0.9995, 0.993, 0.0016], ["Si", 0.1622, 0.3269, 0.0006], ["Si", 0.3318, 0.6619, 0.9997], ["Si", 0.3327, 0.1641, 0.9997], ["Si", 0.5007, 0.4986, 0.9988], ["Si", 0.6641, 0.8306, 0.9994], ["Si", 0.4973, 0.9954, 0.0015], ["Si", 0.6669, 0.3259, 0.9979], ["Si", 0.8319, 0.6608, 0.9982], ["Si", 0.8308, 0.1611, 0.0003], ["C", 0.1659, 0.6641, 0.0137], ["C", 0.3317, 0.9977, 0.0149], ["C", 0.166, 0.1633, 0.0149], ["C", 0.3312, 0.4948, 0.014], ["C", 0.4971, 0.8282, 0.0148], ["C", 0.501, 0.3312, 0.0128], ["C", 0.6668, 0.665, 0.0138], ["C", 0.8322, 0.9956, 0.0145], ["C", 0.6656, 0.1618, 0.0148], ["C", 0.8308, 0.4947, 0.0143], ["C", 0.9989, 0.827, 0.0144], ["C", 0.9972, 0.3282, 0.0151], ["Si", 0.1667, 0.6667, 0.0586], ["Si", 0.3327, 0.9996, 0.059], ["Si", 0.1669, 0.1664, 0.0591], ["Si", 0.333, 0.499, 0.0586], ["Si", 0.4993, 0.832, 0.059], ["Si", 0.5006, 0.3332, 0.0581], ["Si", 0.6669, 0.6665, 0.0583], ["Si", 0.8327, 0.9989, 0.0589], ["Si", 0.6668, 0.1663, 0.059], ["Si", 0.8324, 0.4989, 0.0585], ["Si", 0.9996, 0.8316, 0.0587], ["Si", 0.9991, 0.3321, 0.0592], ["C", 0.1667, 0.5, 0.0737], ["C", 0.3333, 0.8333, 0.0737], ["C", 0.1667, 1.0, 0.0737], ["C", 0.3333, 0.3333, 0.0737], ["C", 0.5, 0.6667, 0.0737], ["C", 0.5, 0.1667, 0.0737], ["C", 0.6667, 0.5, 0.0737], ["C", 0.8333, 0.8333, 0.0737], ["C", 0.6667, 1.0, 0.0737], ["C", 0.8333, 0.3333, 0.0737], ["C", 0.0, 0.6667, 0.0737], ["C", 0.0, 0.1667, 0.0737], ["Si", 0.1667, 0.5, 0.1181], ["Si", 0.3333, 0.8333, 0.1181], ["Si", 0.1667, 1.0, 0.1181], ["Si", 0.3333, 0.3333, 0.1181], ["Si", 0.5, 0.6667, 0.1181], ["Si", 0.5, 0.1667, 0.1181], ["Si", 0.6667, 0.5, 0.1181], ["Si", 0.8333, 0.8333, 0.1181], ["Si", 0.6667, 1.0, 0.1181], ["Si", 0.8333, 0.3333, 0.1181], ["Si", 0.0, 0.6667, 0.1181], ["Si", 0.0, 0.1667, 0.1181], ["C", 0.1667, 0.6667, 0.1328], ["C", 0.3333, 0.0, 0.1328], ["C", 0.1667, 0.1667, 0.1328], ["C", 0.3333, 0.5, 0.1328], ["C", 0.5, 0.8333, 0.1328], ["C", 0.5, 0.3333, 0.1328], ["C", 0.6667, 0.6667, 0.1328], ["C", 0.8333, 0.0, 0.1328], ["C", 0.6667, 0.1667, 0.1328], ["C", 0.8333, 0.5, 0.1328], ["C", 0.0, 0.8333, 0.1328], ["C", 0.0, 0.3333, 0.1328], ["Si", 0.1667, 0.6667, 0.1771], ["Si", 0.3333, 0.0, 0.1771], ["Si", 0.1667, 0.1667, 0.1771], ["Si", 0.3333, 0.5, 0.1771], ["Si", 0.5, 0.8333, 0.1771], ["Si", 0.5, 0.3333, 0.1771], ["Si", 0.6667, 0.6667, 0.1771], ["Si", 0.8333, 0.0, 0.1771], ["Si", 0.6667, 0.1667, 0.1771], ["Si", 0.8333, 0.5, 0.1771], ["Si", 0.0, 0.8333, 0.1771], ["Si", 0.0, 0.3333, 0.1771], ["C", 1.0, 0.5, 0.1917], ["C", 0.1667, 0.8333, 0.1917], ["C", 0.0, 0.0, 0.1917], ["C", 0.1667, 0.3333, 0.1917], ["C", 0.3333, 0.6667, 0.1917], ["C", 0.3333, 0.1667, 0.1917], ["C", 0.5, 0.5, 0.1917], ["C", 0.6667, 0.8333, 0.1917], ["C", 0.5, 1.0, 0.1917], ["C", 0.6667, 0.3333, 0.1917], ["C", 0.8333, 0.6667, 0.1917], ["C", 0.8333, 0.1667, 0.1917], ["Si", 1.0, 0.5, 0.2361], ["Si", 0.1667, 0.8333, 0.2361], ["Si", 0.0, 0.0, 0.2361], ["Si", 0.1667, 0.3333, 0.2361], ["Si", 0.3333, 0.6667, 0.2361], ["Si", 0.3333, 0.1667, 0.2361], ["Si", 0.5, 0.5, 0.2361], ["Si", 0.6667, 0.8333, 0.2361], ["Si", 0.5, 1.0, 0.2361], ["Si", 0.6667, 0.3333, 0.2361], ["Si", 0.8333, 0.6667, 0.2361], ["Si", 0.8333, 0.1667, 0.2361], ["C", 0.1667, 0.6667, 0.2509], ["C", 0.3333, 0.0, 0.2509], ["C", 0.1667, 0.1667, 0.2509], ["C", 0.3333, 0.5, 0.2509], ["C", 0.5, 0.8333, 0.2509], ["C", 0.5, 0.3333, 0.2509], ["C", 0.6667, 0.6667, 0.2509], ["C", 0.8333, 0.0, 0.2509], ["C", 0.6667, 0.1667, 0.2509], ["C", 0.8333, 0.5, 0.2509], ["C", 0.0, 0.8333, 0.2509], ["C", 0.0, 0.3333, 0.2509], ["H", 0.1667, 0.6667, 0.276], ["H", 0.3333, 0.0, 0.276], ["H", 0.1667, 0.1667, 0.276], ["H", 0.3333, 0.5, 0.276], ["H", 0.5, 0.8333, 0.276], ["H", 0.5, 0.3333, 0.276], ["H", 0.6667, 0.6667, 0.276], ["H", 0.8333, 0.0, 0.276], ["H", 0.6667, 0.1667, 0.276], ["H", 0.8333, 0.5, 0.276], ["H", 0.0, 0.8333, 0.276], ["H", 0.0, 0.3333, 0.276], ["Zr", 0.7221, 0.0636, 0.8009], ["Zr", 0.0771, 0.1823, 0.7082], ["O", 0.6201, 0.0184, 0.8503], ["O", 0.6035, 0.1504, 0.792], ["O", 0.4887, 0.5074, 0.6813], ["Zr", 0.9747, 0.7738, 0.795], ["O", 0.4847, 0.2617, 0.7549], ["O", 0.81, 0.04, 0.906], ["O", 0.0499, 0.431, 0.8546], ["O", 0.4038, 0.0609, 0.8411], ["Zr", 0.5226, 0.6673, 0.9311], ["Zr", 0.381, 0.6936, 0.8027], ["O", 0.4945, 0.5831, 0.8405], ["O", 0.9039, 0.0315, 0.8526], ["O", 0.8037, 0.2679, 0.8338], ["Zr", 0.7075, 0.0326, 0.711], ["O", 0.0144, 0.6131, 0.8159], ["Zr", 0.9132, 0.3872, 0.7238], ["O", 0.0046, 0.9995, 0.6792], ["O", 0.8868, 0.9046, 0.785], ["O", 0.6561, 0.6778, 0.8953], ["O", 0.332, 0.6628, 0.6855], ["O", 0.8322, 0.6483, 0.9604], ["Zr", 0.0078, 0.847, 0.7126], ["O", 0.5274, 0.8577, 0.9024], ["Zr", 0.2546, 0.0051, 0.9294], ["O", 0.9402, 0.1973, 0.7979], ["O", 0.3691, 0.9864, 0.736], ["O", 0.7988, 0.7684, 0.7278], ["O", 0.4484, 0.0559, 0.9063], ["O", 0.6785, 0.3141, 0.9598], ["Zr", 0.6011, 0.2242, 0.8546], ["O", 0.1774, 0.8456, 0.9601], ["Zr", 0.8925, 0.2158, 0.8711], ["O", 0.1274, 0.5081, 0.7348], ["Ho", 0.0932, 0.1409, 0.7823], ["O", 0.0913, 0.0347, 0.7366], ["O", 0.4103, 0.678, 0.7536], ["O", 0.059, 0.762, 0.7499], ["O", 0.3079, 0.8158, 0.7869], ["O", 0.157, 0.8276, 0.6838], ["Zr", 0.6773, 0.3902, 0.7764], ["O", 0.8292, 0.1487, 0.9609], ["O", 0.779, 0.4848, 0.733], ["O", 0.5468, 0.5531, 0.7411], ["O", 0.223, 0.482, 0.805], ["Ho", 0.6812, 0.8555, 0.8649], ["O", 0.6513, 0.8341, 0.9607], ["Zr", 0.0925, 0.0171, 0.8554], ["O", 0.1855, 0.2181, 0.8379], ["O", 0.6098, 0.8303, 0.8089], ["O", 0.1201, 0.063, 0.9037], ["O", 0.6843, 0.9541, 0.7551], ["Zr", 0.3929, 0.9009, 0.8706], ["Ho", 0.2683, 0.4423, 0.857], ["Zr", 0.0342, 0.6505, 0.8642], ["O", 0.141, 0.3163, 0.9614], ["O", 0.3364, 0.5411, 0.9044], ["O", 0.6438, 0.3576, 0.6806], ["O", 0.2318, 0.3164, 0.7405], ["Zr", 0.3426, 0.5109, 0.7203], ["Ho", 0.8325, 0.491, 0.9307], ["O", 0.4975, 0.9945, 0.9633], ["O", 0.3347, 0.1703, 0.6818], ["O", 0.1867, 0.3563, 0.68], ["O", 0.5229, 0.0191, 0.6824], ["Zr", 0.4832, 0.1666, 0.7123], ["O", 0.97, 0.4801, 0.6812], ["Ho", 0.369, 0.0406, 0.7859], ["Ho", 0.2545, 0.7519, 0.7312], ["O", 0.7547, 0.6207, 0.7879], ["O", 0.633, 0.3867, 0.8238], ["Zr", 0.0072, 0.4169, 0.8072], ["O", 0.3297, 0.6486, 0.9605], ["O", 0.3242, 0.156, 0.9611], ["O", 0.0648, 0.581, 0.9067], ["O", 0.9272, 0.1907, 0.7335], ["Zr", 0.1619, 0.4954, 0.9318], ["Zr", 0.6839, 0.7571, 0.7666], ["O", 0.9559, 0.7966, 0.8441], ["O", 0.0613, 0.3019, 0.9031], ["Zr", 0.6383, 0.062, 0.929], ["O", 0.8293, 0.5474, 0.8784], ["O", 0.8542, 0.6848, 0.6784], ["O", 0.5032, 0.5147, 0.9604], ["O", 0.3107, 0.71, 0.8485], ["O", 0.6739, 0.8634, 0.6818], ["O", 0.865, 0.3863, 0.7729], ["O", 0.74, 0.2426, 0.896], ["Zr", 0.9928, 0.1264, 0.9341], ["Zr", 0.6364, 0.5282, 0.8595], ["O", 0.1854, 0.8621, 0.8811], ["O", 0.152, 0.9883, 0.8049], ["O", 0.8648, 0.1711, 0.679], ["O", 0.9995, 0.4856, 0.9624], ["O", 0.53, 0.3453, 0.8797], ["Zr", 0.6784, 0.5569, 0.7064], ["O", 0.6881, 0.2031, 0.7248], ["O", 0.007, 0.9933, 0.9632]]}, "definitions": "The barrier for holes is the channel's valence edge less the insulator's, and that for electrons is the insulator's conduction edge less the channel's. By our own rule, the glass's valence edge passes over one filled level for every 20 anions, which in oxides usually puts it 0.2 to 0.7 eV under the highest, and with nitrogen can put it further. Its conduction edge passes over up to as many empty levels that are spread over fewer than ten atoms.", "run_times": ["r²SCAN and HSE06 on the channel's crystal in our DFT code (8 atoms): 8 s on 16 vCPUs (Intel Xeon).", "melt, quench and vibrations of the glass with PET-MAD, 6 runs (87 atoms): 1,401 to 1,498 s each on 4 vCPUs (AMD EPYC).", "r²SCAN relaxation of the glass in our DFT code, 6 runs (87 atoms): 111 to 267 s each on 16 vCPUs (AMD EPYC, Intel Xeon).", "levels of the glass in our DFT code, once with HSE06 and twice with dielectric-dependent PBE0, 6 runs (87 atoms): 180 to 390 s each on 16 vCPUs (AMD EPYC, Intel Xeon).", "melt and quench of the insulator on the channel with PET-MAD, 10 runs (267 atoms): 757 to 2,320 s each on 16 vCPUs (AMD EPYC, Intel Xeon).", "r²SCAN relaxation of the stack in our DFT code, 10 runs (363 atoms): 226 to 630 s each on 16 vCPUs (AMD EPYC, Intel Xeon)."]}